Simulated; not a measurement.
{"formula": "SrCa2P2", "space_group": "P-3m1", "property": "doping limits", "method": {"name": "r²SCAN+rVV10 supercells of the charged native defects, at one k-point, corrected for their size, and set against HSE06's band edges", "program": "VASP 6.6.1, with our DFT code for the band edges and the permittivity, and pydefect 0.10.1 for the correction", "known_error": "Where two crystals' limits differed by 0.75 eV or more, the one with the lower value had reached the higher measured carrier density in 26 of 26 p-type pairs, mostly against three oxides, and 36 of 47 n-type ones, and in wide gaps the limits can be too hopeful by 0.7 eV or more."}, "notes": ["The limits are from vacancies of Sr, Ca and P; interstitial Sr, Ca and P; the antisites P on Sr, P on Ca, Sr on P and Ca on P. Net charges are in brackets, with any spin. With its electrons paired, each is taken at its usual charges, or, if it has none, at growing charges of both signs, up to one that is too great for it, and beyond 4 only as far as its ions' full charges lead. Unpaired electrons are tried where one of those states has a level for them. A listed state needn't be the defect's stable one anywhere in the gap, and at a high charge may include carriers that the host traps beside it. The supercell has 50 atoms, and its images lie 11.0 Å apart. There, at one mean-value k-point, away from Γ, VASP relaxed 97 defect structures with PBEsol, and then, with r²SCAN+rVV10, each defect's best at each charge that it held. A relaxation stops, often at its first step in the second functional, once it is predicted to gain under 4 meV more in the first or 8 meV in the second, and that gain is counted. One that runs out of steps may have up to 50 meV left. The size correction (after Kumagai and Oba) uses a static permittivity of 12.0 to 14.9 by axis.", "A limit is the Fermi level at which the first of these native defects costs nothing, and says nothing of whether a dopant dissolves or is shallow.", "The remaining notes are on the crystal's structure and ground state.", "The gap in r²SCAN+rVV10 is typically 20 to 30% too narrow, by our tests."], "values": {"host_band_gap_eV": 2.32, "p_type_limit_above_valence_band_eV": 0.5, "n_type_limit_below_conduction_band_eV": -0.51, "growth_for_these_limits": "the best for each doping"}, "structure": {"cell": {"a": 4.689, "c": 7.435}, "sites": [["Sr", "1a", 0, 0, 0], ["Ca", "2d", "1/3", "2/3", 0.3532], ["P", "2d", "1/3", "2/3", 0.7555]], "relaxed_in": "r²SCAN+rVV10", "starting_structure": "a calculated one from the Alexandria database"}, "ground_state": {"method": "r²SCAN+rVV10", "program": "our DFT code", "energy_above_hull_meV_per_atom": 0, "magnetic_order": "none"}, "notes_on_the_results": {"notes": ["Aligned by the mean electrostatic potential, HSE06's valence-band top lies 0.24 eV below r²SCAN+rVV10's, and its conduction-band bottom 0.15 eV above r²SCAN+rVV10's, whose gap is 1.93 eV with the supercell's settings. The chemical potentials are bounded by the crystal's competing phases, calculated in our DFT code with r²SCAN+rVV10 at 0 K. Any lower form of its own formula is ignored.", "p-type limit: 0.50 eV, counted from the valence-band top into the gap. With the Fermi level there, interstitial Ca (2+) costs nothing. This is in the growth that favours p-type doping most, with chemical potentials, counted from the elements at 0 K, of −1.43 eV for Sr, −1.48 eV for Ca and −1.18 eV for P, in equilibrium with solid Ca₄P₃ (structure by analogy) and solid Sr₂Ca₃P₄ (structure by analogy). The limit depends on how stable solid Sr₂Ca₃P₄ really is, for which only a predicted structure was used.", "In that growth, with the Fermi level at the valence-band top, the formation energies, in the order in which the donors would pin it, are −1.00 eV for interstitial Ca (2+), −0.63 eV for interstitial Sr (2+), 0.14 eV for the P vacancy (2+, spin 1/2), 0.26 eV for the P vacancy (3+), 0.62 eV for P on Ca (3+), 0.78 eV for interstitial P (3+), 0.82 eV for interstitial P (2+, spin 1/2), 1.66 eV for Ca on P (4+, spin 1/2), 1.91 eV for Sr on P (4+, spin 1/2), 0.98 eV for P on Ca (2+, spin 1/2), 1.68 eV for Ca on P (3+), 2.06 eV for Sr on P (3+), 1.09 eV for the P vacancy (+), 1.15 eV for interstitial P (+), 1.33 eV for P on Ca (+), 2.99 eV for Ca on P (2+, spin 1/2), 3.36 eV for Sr on P (2+, spin 1/2), 3.19 eV for P on Sr (+), 4.71 eV for Ca on P (+, spin 1) and 5.09 eV for Sr on P (+, spin 1). Where a defect costs more at a greater charge, by these energies it never takes that charge with the Fermi level in the gap. For P on Sr (3+), Sr on P (5+) and Ca on P (5+) there is only a rough estimate from PBEsol, by which each would pin the Fermi level later. Interstitial Ca (2+) has 6 P at 3.10 to 3.15 Å, 6 Ca at 3.16 Å and 2 Sr at 3.75 Å.", "n-type limit: −0.51 eV, counted from the conduction-band bottom into the gap, and so inside the band. Only with the Fermi level there would the Ca vacancy (2−) cost nothing. This is in the growth that favours n-type doping most, with chemical potentials, counted from the elements at 0 K, of 0.00 eV for Sr, −0.05 eV for Ca and −3.33 eV for P, in equilibrium with elemental Sr and solid Ca₅P₃ (structure by analogy). The limit depends on how stable solid Ca₅P₃ really is, for which only a predicted structure was used.", "In that growth, with the Fermi level at the conduction-band bottom, the formation energies, in the order in which the acceptors would pin it, are 1.01 eV for the Ca vacancy (2−), 1.24 eV for the Sr vacancy (2−), 2.55 eV for interstitial P (3−), 5.32 eV for P on Ca (5−), 6.49 eV for P on Sr (6−, spin 1/2), 5.45 eV for P on Sr (5−), 3.80 eV for P on Ca (3−), 5.47 eV for P on Sr (4−, spin 1/2), 4.22 eV for P on Sr (3−), 2.94 eV for interstitial P (2−, spin 1/2), 4.60 eV for P on Ca (2−, spin 1/2), 5.04 eV for P on Sr (2−, spin 1/2), 2.94 eV for the Ca vacancy (−, spin 1/2), 3.28 eV for interstitial P (−), 3.90 eV for Ca on P (−), 4.51 eV for Sr on P (−), 5.28 eV for P on Ca (−) and 5.98 eV for P on Sr (−). Where a defect costs more at a greater charge, by these energies it never takes that charge with the Fermi level in the gap. Around the Ca vacancy (2−), its 4 nearest P (at first 2.83 to 2.99 Å away) move by 0.2 to 0.4 Å outwards.", "The P vacancy (3−), the P vacancy (−), the P vacancy (2−), P on Ca (4−), Sr on P (3−), Sr on P (2−), Ca on P (3−) and Ca on P (2−) are left out, since each doesn't hold that charge here, and gives electrons to the conduction band or to distant atoms. Whether a defect holds a charge was tested only in PBEsol or r²SCAN, so a state that is left out might be held with the Fermi level between r²SCAN's band edge and HSE06's. The n-type limit lies beyond r²SCAN's own band edge, so such a state could pin the Fermi level sooner. A hole or an electron in a wide orbital that is made of a band's own states is taken to move with that band's edge from r²SCAN to HSE06. The formation energies above include that change, which is 0.24 eV for the Ca vacancy (−, spin 1/2), 0.15 eV for P on Sr (6−, spin 1/2), 0.62 eV for Sr on P (−) and 0.31 eV for Ca on P (−)."]}, "run_times": {"this_property": ["Our DFT code, r²SCAN single point, 2 runs (5 atoms): 5 s (75 k-points) and 7 s (320 k-points) on 4 vCPUs (AMD EPYC).", "Our DFT code, r²SCAN single point with band energies, 2 runs (5 atoms, 75 k-points): 5 s (bands at 21 k-points) and 9 s (bands at 68 k-points) on 4 vCPUs (AMD EPYC).", "Our DFT code, HSE06 single point with band energies (5 atoms, 75 k-points, bands at 4 k-points): 29 s on 16 vCPUs (AMD EPYC).", "Our DFT code, r²SCAN single point with band energies (5 atoms, 144 k-points, bands at 4 k-points): 7 s on 4 vCPUs (AMD EPYC).", "Our DFT code, r²SCAN DFPT Γ-point phonons, permittivity and Born charges with their ground state (5 atoms, 144 k-points, further k-points of its own for the field's response): 12 s on 16 vCPUs (AMD EPYC).", "pydefect, finite-size charge corrections, 137 runs: 2 to 3 s each on 4 vCPUs (AMD EPYC), summing to 4.8 min.", "Its runs, timed or not, include those on the perfect crystal, and any on an element, but not those behind its hull of competing phases."]}}